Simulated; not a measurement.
{"formula": "BaAg2Al3", "space_group": "C2/m", "property": "plasma frequency and Fermi velocity", "method": {"name": "r²SCAN", "program": "The DFT code and BoltzTraP2 26.3.1", "known_error": "In our tests on 28 metals, its plasma frequencies missed the measured ones by 13% in the median and were mostly too high, most of all in the magnets Fe and FeSn, at 1.7 and 2.6 times the measured."}, "notes": ["BoltzTraP2 interpolated the bands from 1690 irreducible k-points. The sums over the Fermi surface are at 300 K, without spin–orbit coupling. The plasma frequency is Drude's, unscreened. All electrons are taken to have one mean free path λ, which isn't calculated. Correlations that make electrons heavier are left out."], "caution": "The crystal's structure or ground state is in some doubt; see the notes after the results.", "values": {"plasma_frequency_eV": 3.93, "rms_fermi_velocity_1e5_m_per_s": 6.27, "resistivity_times_mean_free_path_1e-16_ohm_m2": 22.6, "lowest_plasma_frequency_eV": 2.3, "highest_plasma_frequency_eV": 5.34, "resistivity_times_mean_free_path_along_best_axis_1e-16_ohm_m2": 13.0, "resistivity_times_mean_free_path_along_worst_axis_1e-16_ohm_m2": 53.0}, "structure": {"cell": {"a": 16.687, "b": 4.34, "c": 8.281, "beta": 113.93}, "sites": [["Ba", "4i", 0.1523, 0, 0.0695], ["Ag", "4i", 0.1813, 0, 0.637], ["Ag", "4i", 0.4799, 0, 0.8154], ["Al", "4i", 0.0287, 0, 0.3644], ["Al", "4i", 0.3174, 0, 0.5601], ["Al", "4i", 0.4113, 0, 0.348]], "relaxed_in": "r²SCAN", "starting_structure": "a calculated one from the Alexandria database"}, "ground_state": {"method": "r²SCAN", "program": "dft", "energy_above_hull_meV_per_atom": 102, "magnetic_order": "none"}, "notes_on_the_results": {"notes": ["The plasma frequency is 5.34 eV along b, 3.55 at 5° from a and 2.30 at 5° from the normal to the ab plane, with a root mean square of 3.93. On their own k-mesh, these sums have 0.34 states per eV and atom at the Fermi level.", "The resistivity times λ is 13.0 × 10⁻¹⁶ Ω m² along b, 27.1 at 12° from the normal to the bc plane and 53.0 at 12° from c, with a harmonic mean of 22.6.", "The remaining notes are on the crystal's structure and ground state.", "Another structure of this formula, one from Alexandria in space group P6/mmm, lies 71 meV per atom below the crystal."]}, "run_times": {"this_property": ["r²SCAN single point with band energies, 8 runs (12 atoms, 200 k-points): from 10 s (bands at 85 k-points) to 41 s (bands at 845 k-points) on 16 vCPUs, summing to 2.9 min.", "BoltzTraP2, band interpolation and Boltzmann transport, 4 runs (12 atoms, 7 bands): from 3 s (85 irreducible k-points) to 14 s (1,690 irreducible k-points) on 4 vCPUs (Intel Xeon), summing to 27 s.", "Together these used 48 vCPU-minutes."]}}